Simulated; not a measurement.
{"formula": "C4H6O2S4", "space_group": "P-1", "property": "relaxed structure and formation energy", "method": {"name": "r²SCAN+rVV10", "program": "dft", "known_error": "On molecular and organic crystals with hydrogen in our tests, none with a Hubbard U, it put 14 formation energies 0.1 eV per atom below their measured enthalpies, and made volumes 5% too small, on average. Its competing phases and elements may have used any of our builds. Put on one zero, their energies agreed within 0.13 meV per atom in nine of ten, but about one magnetic run in fifty ended in another state."}, "notes": ["The hull is built from a list of measured and predicted phases of these elements, in the same method. Most of those were relaxed by a learned potential and then loosely by DFT, which in a few left the potential's cell as it was.", "The formation energy leaves out zero-point energy, which matters with so much hydrogen.", "The cohesive energy is relative to free atoms, and not to free molecules.", "An organic compound can lie far above the hull and still keep, since its bonds change only over high barriers.", "The groups are judged by their atoms' distances, and leave out bonds to metals.", "A label such as C1 counts that element's sites, in the structure's order.", "The formation energy is relative to graphite, H₂ molecules, O₂ molecules and orthorhombic S₈.", "Our list of phases has no other structure of this formula, so none was compared.", "In a crystal of molecules, the gap in r²SCAN+rVV10 was typically 35 to 45% narrower than by G₀W₀ in our tests."], "structure": {"cell": {"a": 5.252, "b": 8.639, "c": 9.753, "alpha": 110.97, "beta": 92.48, "gamma": 100.9}, "sites": [["C", "2i", 0.0253, 0.1742, 0.2562], ["C", "2i", 0.2258, 0.5911, 0.7654], ["C", "2i", 0.3559, 0.7237, 0.4321], ["C", "2i", 0.4402, 0.2621, 0.8114], ["H", "2i", 0.0645, 0.5346, 0.8112], ["H", "2i", 0.1956, 0.5389, 0.6449], ["H", "2i", 0.1826, 0.7578, 0.3961], ["H", "2i", 0.338, 0.5867, 0.3858], ["H", "2i", 0.4089, 0.5705, 0.8047], ["H", "2i", 0.3872, 0.7701, 0.5524], ["O", "2i", 0.186, 0.2952, 0.3397], ["O", "2i", 0.3607, 0.6362, 0.1238], ["S", "2i", 0.0958, 0.9684, 0.2219], ["S", "2i", 0.2042, 0.2043, 0.9235], ["S", "2i", 0.2648, 0.8188, 0.8344], ["S", "2i", 0.357, 0.1697, 0.6191]], "relaxed_in": "r²SCAN+rVV10", "before_relaxation": {"source": "a measured one from the Crystallography Open Database", "space_group": "P-1", "cell": {"a": 5.33, "b": 8.694, "c": 9.917, "alpha": 109.88, "beta": 92.15, "gamma": 101.48}, "sites": [["C", "2i", 0.0248, 0.1689, 0.2518], ["C", "2i", 0.2221, 0.6007, 0.776], ["C", "2i", 0.3614, 0.7228, 0.4348], ["C", "2i", 0.4369, 0.2615, 0.8059], ["H", "2i", 0.0709, 0.551, 0.8128], ["H", "2i", 0.1984, 0.5553, 0.6702], ["H", "2i", 0.2094, 0.7533, 0.4016], ["H", "2i", 0.3433, 0.6011, 0.3914], ["H", "2i", 0.376, 0.5736, 0.8111], ["H", "2i", 0.3772, 0.7564, 0.5402], ["O", "2i", 0.1827, 0.2887, 0.3311], ["O", "2i", 0.3668, 0.6389, 0.1324], ["S", "2i", 0.094, 0.9659, 0.2229], ["S", "2i", 0.2029, 0.2043, 0.9176], ["S", "2i", 0.2609, 0.826, 0.8384], ["S", "2i", 0.354, 0.1712, 0.6182]]}}, "values": {"formation_energy_eV_per_atom": -0.283, "energy_above_hull_meV_per_atom": 158, "cohesive_energy_eV_per_atom": 4.21, "band_gap_eV": 3.66, "gap_is_direct": false, "least_direct_gap_eV": 3.72, "density_g_per_cm3": 1.77, "volume_Å3_per_atom": 12.59, "magnetic_order": "none", "covalent_groups_of_non_metals_per_formula_unit": {"C4H6O2S4": 1}, "dimensions_of_bonding": 0, "is_polar": false, "nearest_neighbours_Å": {"C–H": 1.09, "C–O": 1.21, "C–S": 1.75}, "neighbours": {"C1 and C4": "1 O at 1.21 Å and 2 S at 1.75 to 1.80 Å", "C2 and C3": "3 H at 1.09 Å and 1 S at 1.80 Å", "H1, H2, H3, H4, H5 and H6": "1 C at 1.09 Å", "O1 and O2": "1 C at 1.21 Å", "S1 and S2": "1 C at 1.80 Å and 1 S at 2.03 Å (C–S–S 106°)", "S3 and S4": "2 C at 1.75 to 1.80 Å (98° apart)"}, "lowest_mixture_of_other_formulas": [{"formula": "H2O", "space_group": "R-3", "share_of_atoms": 0.375, "formation_energy_eV_per_atom": -1.067, "structure_is_from": "the Materials Project"}, {"formula": "S", "share_of_atoms": 0.25}, {"formula": "C", "share_of_atoms": 0.219}, {"formula": "CH4", "space_group": "I-43m", "share_of_atoms": 0.156, "formation_energy_eV_per_atom": -0.258, "structure_is_from": "the Materials Project"}], "energy_above_that_mixture_meV_per_atom": 158}, "measured": ["Measured at 123 K: a = 5.330 Å, b = 8.694 Å, c = 9.917 Å, α = 109.88°, β = 92.15° and γ = 101.48° (Ford et al., Acta Crystallographica E, 2012; COD 2235439). The relaxed volume is 4.3% smaller. In the measured cell, the relaxed fractional coordinates put every atom but H within 0.12 Å of its measured place, and every H within 0.25 Å. A measured place of H is often rough, above all where it was found with X-rays, which hardly see H and put it too near the atom that it is bonded to.", "Measured: volume 13.15 Å³/atom (123 K, diffraction)."], "notes_on_the_results": {"notes": ["DFT reaches this structure both by itself and after a learned potential has taken the relaxation's first steps. No distortion of lower symmetry was looked for, except any that an order of spins or orbitals brings, so the crystal may be unstable against one.", "The strongest bonds, judged by their lengths, form separate C₄H₆O₂S₄ groups, and the shortest contact between those is H–O at 2.36 Å. Between atoms other than H it is C–O at 3.27 Å.", "The relaxed crystal is itself among the listed phases, and the Materials Project or the COD lists a sample in its space group.", "No moments survive from a start with parallel spins.", "The band gap is indirect, from a point near k = (0.43, 0.15, 0.06) to the zone-boundary point k = (0.5, 0, −0.5). The least direct gap lies at a point near k = (0.46, 0.13, 0.14). Here k is in the reciprocal axes of the conventional cell."]}, "run_times": {"relaxation_and_ground_state": ["The learned potential PET-MAD, first guess at the structure, which DFT may not use (32 atoms): 20 s on 4 vCPUs (AMD EPYC).", "r²SCAN+rVV10 single point, 2 runs (32 atoms, spin-polarised): 11 s (24 k-points) and 14 s (30 k-points) on 16 vCPUs (AMD EPYC).", "r²SCAN+rVV10 relaxation, 4 runs (32 atoms): from 11 s (24 k-points, 4 steps) to 22 s (24 k-points, 14 steps) on 16 vCPUs (AMD EPYC), summing to 62 s.", "r²SCAN+rVV10 single point with band energies, 3 runs (32 atoms, 30 k-points): from 5 s (bands at 15 k-points) to 10 s (bands at 112 k-points) on 16 vCPUs (AMD EPYC), summing to 24 s.", "Together these used 31 vCPU-minutes."]}}